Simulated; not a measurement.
{"material": "amorphous Si₅₄Al₄₆ oxide", "family": "silicate glasses and oxynitrides", "design": {"base": "Si", "second": "Al", "second_percent": 46, "third": null, "third_percent": 0, "fourth": null, "fourth_percent": 0, "nitrogen": 0}, "nominal_atomic_percent": {"Al": 16.61, "O": 63.9, "Si": 19.49}, "method": "One cell of this glass, which learned potentials quenched from the melt and DFT then relaxed. One cell's values scatter about the glass's. Springs kept the hot anions from pairing. So fast a quench leaves more disorder than a real glass has, and the composition may really crystallise or unmix. VASP then calculated the cells in r²SCAN+rVV10 at one k-point, without spin. A learned potential proposes how the ions follow a strain or a field, and directions in which it slides are pinned. That can leave one cell's modulus a fifth too high. The moduli are Voigt's averages, an upper bound. Neighbours are counted within 1.32 times the cation's usual distance to its three nearest anions, and their means are over the cations. The mean bond length averages each kind of bond's median. The formation energy is from the elements' crystals and molecules, with no correction. The electrons' responses are plain r²SCAN's. The spectrum is of independent electrons on a finer mesh, with the empty bands raised by HSE06's shift. Tauc's line is fitted where α is 30,000 to 200,000 per cm, and no gap is given where it ends well below the cells' lowest transitions. The index is at 633 nm, from ε∞ in a finite field, with that spectrum's dispersion.", "check_against_measurements": {"summary": "Against measurements on dense films and bulk glasses of oxides and oxynitrides, this method's mean error, and its root-mean-square error in a change, were: density 1% low and 5% (45 cases); Young's modulus 18% low and 21% (29 cases); index 1% high and 3% (34 cases); dielectric constant κ 3% low and 37% (76 cases); Tauc gap 13% low and 23% (31 cases, and 1 with no value). Over amorphous materials of all sorts, they were 1% high and 2% for 50 bond lengths, and 1% high and 13% for 53 coordination numbers. No formation energy or thermal conductivity was compared.", "properties": {"density": {"bar": "met", "least_change_taken_as_resolved": "12%"}, "Young's modulus": {"bar": "missed, with an error in a change of 21% (23% among films), against a bar of 11% and 64% for predicting no change", "least_change_taken_as_resolved": "26%"}, "refractive index": {"bar": "missed, with an error in a change of 4.1% among films, against a bar of 3.5% and 19% for predicting no change", "least_change_taken_as_resolved": "7%"}, "dielectric constant κ": {"bar": "missed, with an error in a change of 37% (45% among films), against a bar of 15% and 90% for predicting no change", "least_change_taken_as_resolved": "57%"}, "Tauc gap": {"bar": "missed, with an error in a change of 23%, against a bar of 9% and 39% for predicting no change", "least_change_taken_as_resolved": "26%"}, "mean bond length": {"bar": "missed, with an error in a change of 2.7% among films, against a bar of 2% and 22% for predicting no change", "least_change_taken_as_resolved": "4%"}, "mean coordination number": {"bar": "missed, with an error in a change of 13% (15% among films), against a bar of 10% and 69% for predicting no change", "least_change_taken_as_resolved": "17%"}}}, "atoms_in_the_cell": {"Al": 16, "O": 62, "Si": 19}, "density_g_per_cm3": 2.549, "youngs_modulus_gpa": 75.742, "mean_coordination": 4.114, "mean_bond_length_angstrom": 1.699, "formation_energy_ev_per_atom": -3.029, "static_dielectric_constant": 5.684, "refractive_index": 1.545, "tauc_gap_ev": 6.212, "bulk_modulus_gpa": 38.745, "shear_modulus_gpa": 32.253, "electronic_dielectric_constant": 2.359, "hse06_gap_between_levels_at_gamma_ev": 5.892, "failures": [], "structure_from_the_learned_potential": {"cubic_cell_side_angstrom": 10.855, "positions_angstrom": {"Al": [[2.23, 4.246, 9.458], [1.354, 0.731, 2.966], [1.857, 6.02, 1.454], [0.442, 0.759, 0.319], [8.833, 2.344, 10.224], [1.485, 8.564, 5.623], [0.856, 6.28, 4.455], [6.877, 6.605, 2.166], [7.074, 2.717, 1.491], [1.93, 10.24, 8.628], [0.621, 7.207, 7.922], [9.872, 5.306, 2.539], [5.05, 10.253, 9.321], [7.421, 4.604, 9.493], [8.859, 1.294, 5.333], [5.958, 10.581, 6.229]], "O": [[1.396, 2.041, 1.621], [9.907, 5.364, 4.347], [9.08, 3.889, 9.144], [4.625, 0.773, 6.06], [7.364, 3.879, 2.823], [7.803, 6.183, 10.033], [9.717, 4.592, 6.792], [9.525, 8.179, 10.519], [6.521, 7.346, 3.631], [7.404, 5.074, 5.203], [7.11, 7.953, 0.914], [10.284, 6.243, 8.681], [6.287, 1.194, 1.96], [5.634, 5.658, 1.511], [0.427, 9.879, 5.653], [10.184, 10.694, 10.234], [3.819, 0.942, 0.966], [8.506, 3.043, 5.005], [8.664, 6.315, 1.67], [4.814, 7.101, 8.161], [0.882, 4.083, 8.389], [2.38, 7.68, 1.451], [7.665, 0.455, 6.42], [8.617, 1.733, 1.173], [6.061, 10.012, 10.68], [4.253, 0.918, 9.253], [7.314, 3.346, 10.727], [10.259, 3.81, 1.84], [8.753, 0.704, 3.722], [5.996, 2.556, 4.841], [2.249, 5.316, 4.779], [10.657, 0.249, 1.981], [3.469, 3.105, 5.474], [8.114, 1.254, 9.022], [8.241, 10.066, 1.561], [6.248, 10.27, 7.999], [2.205, 6.944, 8.578], [1.908, 0.255, 10.23], [3.961, 8.235, 3.565], [1.254, 4.732, 0.223], [3.764, 4.787, 8.946], [5.011, 3.201, 1.723], [1.531, 7.951, 3.984], [5.875, 9.317, 5.136], [2.899, 8.539, 6.634], [0.57, 7.107, 6.142], [10.677, 2.371, 10.596], [6.286, 4.802, 8.23], [2.223, 10.111, 2.638], [0.551, 6.098, 2.62], [4.03, 1.433, 3.515], [3.087, 4.965, 1.973], [5.764, 9.562, 2.456], [4.409, 5.334, 6.4], [4.798, 4.733, 3.906], [3.531, 9.288, 8.921], [8.771, 9.606, 8.338], [10.227, 1.326, 6.345], [1.698, 0.493, 7.343], [1.33, 1.21, 4.613], [0.491, 8.956, 8.653], [2.588, 2.759, 10.252]], "Si": [[4.6, 4.709, 2.261], [10.266, 4.674, 8.317], [9.929, 9.358, 9.454], [3.213, 1.33, 10.374], [6.984, 3.711, 4.377], [4.46, 1.941, 5.015], [3.652, 4.689, 5.147], [3.403, 7.865, 8.019], [0.591, 3.312, 0.887], [7.825, 0.045, 8.056], [4.746, 1.596, 2.079], [8.409, 7.179, 0.203], [0.76, 0.567, 6.008], [9.025, 0.484, 2.171], [8.961, 4.607, 5.441], [4.841, 5.439, 7.967], [2.549, 8.551, 2.8], [6.739, 9.604, 1.196], [5.525, 8.604, 3.762]]}}, "structure_relaxed_by_dft": {"cubic_cell_side_angstrom": 10.844, "positions_angstrom": {"Al": [[2.228, 4.245, 9.451], [1.356, 0.737, 2.964], [1.848, 6.021, 1.44], [0.452, 0.756, 0.325], [8.831, 2.346, 10.219], [1.479, 8.56, 5.614], [0.841, 6.277, 4.445], [6.867, 6.588, 2.155], [7.063, 2.714, 1.489], [1.924, 10.227, 8.625], [0.626, 7.201, 7.918], [9.858, 5.3, 2.535], [5.05, 10.256, 9.312], [7.408, 4.59, 9.476], [8.856, 1.294, 5.332], [5.961, 10.567, 6.225]], "O": [[1.395, 2.042, 1.63], [9.896, 5.362, 4.342], [9.074, 3.883, 9.143], [4.619, 0.759, 6.062], [7.359, 3.873, 2.821], [7.788, 6.168, 10.012], [9.694, 4.608, 6.797], [9.519, 8.165, 10.503], [6.513, 7.32, 3.626], [7.384, 5.067, 5.206], [7.104, 7.941, 0.912], [10.287, 6.236, 8.689], [6.286, 1.187, 1.966], [5.622, 5.649, 1.495], [0.427, 9.881, 5.646], [10.186, 10.675, 10.235], [3.809, 0.94, 0.97], [8.507, 3.042, 5.005], [8.651, 6.297, 1.66], [4.822, 7.098, 8.15], [0.886, 4.07, 8.376], [2.377, 7.68, 1.437], [7.662, 0.456, 6.411], [8.61, 1.731, 1.171], [6.063, 10.01, 10.668], [4.275, 0.944, 9.248], [7.306, 3.343, 10.717], [10.249, 3.803, 1.839], [8.74, 0.705, 3.724], [5.989, 2.549, 4.844], [2.226, 5.301, 4.77], [10.651, 0.251, 1.987], [3.465, 3.101, 5.481], [8.109, 1.254, 9.021], [8.236, 10.051, 1.562], [6.244, 10.261, 7.992], [2.209, 6.951, 8.58], [1.914, 0.266, 10.213], [3.954, 8.212, 3.566], [1.237, 4.74, 0.207], [3.756, 4.791, 8.933], [5.009, 3.191, 1.725], [1.525, 7.944, 3.977], [5.872, 9.298, 5.137], [2.897, 8.527, 6.621], [0.57, 7.101, 6.139], [10.671, 2.365, 10.584], [6.277, 4.772, 8.206], [2.229, 10.109, 2.641], [0.548, 6.095, 2.61], [4.025, 1.429, 3.519], [3.07, 4.951, 1.942], [5.758, 9.544, 2.459], [4.395, 5.345, 6.384], [4.771, 4.728, 3.892], [3.534, 9.294, 8.907], [8.765, 9.596, 8.326], [10.22, 1.334, 6.353], [1.708, 0.498, 7.342], [1.331, 1.226, 4.612], [0.494, 8.952, 8.635], [2.591, 2.771, 10.263]], "Si": [[4.584, 4.701, 2.247], [10.259, 4.669, 8.316], [9.923, 9.347, 9.443], [3.219, 1.338, 10.363], [6.983, 3.699, 4.378], [4.452, 1.934, 5.022], [3.636, 4.684, 5.137], [3.411, 7.864, 8.011], [0.596, 3.311, 0.885], [7.82, 0.048, 8.049], [4.743, 1.587, 2.084], [8.398, 7.164, 0.192], [0.767, 0.58, 6.009], [9.019, 0.483, 2.172], [8.948, 4.611, 5.442], [4.839, 5.434, 7.949], [2.547, 8.545, 2.795], [6.734, 9.589, 1.196], [5.52, 8.58, 3.765]]}}, "run_times": ["melt and quench on the learned potential PET-MAD-S 1.6, 3 runs (97 atoms): 6,291 to 6,544 s each on 4 vCPUs (AMD EPYC).", "r²SCAN+rVV10 relaxation in VASP, 6 runs (97 atoms): 187 to 283 s each on 16 vCPUs (AMD EPYC, Intel Xeon).", "r²SCAN response to a field in VASP, 4 runs (97 atoms): 554 to 899 s each on 16 vCPUs (AMD EPYC, Intel Xeon).", "r²SCAN+rVV10 force constants in VASP, 4 runs (97 atoms): 357 to 645 s each on 16 vCPUs (AMD EPYC, Intel Xeon).", "r²SCAN+rVV10 elastic constants in VASP, 6 runs (97 atoms): 476 to 868 s each on 16 vCPUs (AMD EPYC, Intel Xeon).", "HSE06 levels in VASP, 4 runs (97 atoms): 97 to 128 s each on 16 vCPUs (AMD EPYC).", "r²SCAN optical spectrum in VASP, 4 runs (97 atoms): 297 to 627 s each on 16 vCPUs (AMD EPYC, Intel Xeon).", "melt and quench on the learned potential PET-MAD-S 1.6 (with VASP's single points, to correct its pressure), 3 runs (97 atoms): 6,417 to 6,493 s each on 4 vCPUs (AMD EPYC).", "r²SCAN response to a field in VASP (again, by damped steps, as the Born charges had missed their sum rule), 2 runs (97 atoms): 1,303 to 1,658 s each on 16 vCPUs (AMD EPYC)."]}